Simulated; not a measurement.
{"formula": "Ba3Mo2O9", "space_group": "R-3c", "property": "effective masses", "method": {"name": "r²SCAN without spin–orbit coupling or phonons, as the bare bands' conductivity masses, averaged over each edge's carriers at 300 K", "program": "The DFT code and BoltzTraP2 26.3.1"}, "notes": ["A carrier's mass is the harmonic mean over directions.", "The distance to the next band is the least at one k-point, among the states within 0.1 eV of the edge.", "Coordinates of k are in the reciprocal axes of the conventional cell.", "The remaining notes are on the crystal's structure and ground state.", "In a wide-gap oxide of Ti, V, Nb, Ta, Mo or W, the gap in r²SCAN is typically 0 to 15% below the measured edge of absorption, by our tests."], "caution": "Some of these results are doubtful; see the notes after them.", "values": {"electron_mass_mₑ": 4.7, "electron_masses_by_direction_mₑ": {"in the ab plane": 8.9, "along c": 2.4}, "electron_density_of_states_mass_mₑ": 11, "effective_density_of_conduction_states_at_300_K_per_cm3": 9.2e+20, "conduction_bottom_at": "zone-boundary point k = (0, 0.5, 1)", "distance_to_the_next_conduction_band_eV": 0.0, "hole_mass_mₑ": 6.7, "hole_masses_by_direction_mₑ": {"in the ab plane": 8.2, "along c": 4.9}, "hole_density_of_states_mass_mₑ": 6.2, "effective_density_of_valence_states_at_300_K_per_cm3": 3.9e+20, "valence_top_at": "Γ", "distance_to_the_next_valence_band_eV": 0.01}, "structure": {"cell": {"a": 10.131, "c": 13.934}, "sites": [["Ba", "18e", 0.327, 0, 0.25], ["Mo", "12c", 0, 0, 0.1441], ["O", "18e", 0.8537, 0, 0.25], ["O", "36f", 0.0004, 0.161, 0.4102]], "relaxed_in": "r²SCAN", "starting_structure": "a calculated one from the Alexandria database"}, "ground_state": {"method": "r²SCAN", "program": "dft", "energy_above_hull_meV_per_atom": 8, "magnetic_order": "none"}, "notes_on_the_results": {"on_the_method": {"known_error": "We have no test on bands as narrow as its electrons' and holes', whose masses depend strongly on the functional, and whose real carriers often hop as small polarons."}}, "run_times": {"this_property": ["r²SCAN single point with band energies, 6 runs (28 atoms, 3×3×3 k-mesh): from 8 s (bands at 19 k-points) to 33 s (bands at 320 k-points) on 16 vCPUs (AMD EPYC), summing to 2.2 min.", "r²SCAN single point with band energies (28 atoms, 3×3×3 k-mesh, bands at 1 k-point): 10 s on 4 vCPUs (AMD EPYC).", "BoltzTraP2, band interpolation and Boltzmann transport (28 atoms, 14 bands, 426 irreducible k-points): 11 s on 4 vCPUs (AMD EPYC).", "Together these used 37 vCPU-minutes."]}}